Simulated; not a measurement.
{"formula": "MgCuAs", "space_group": "P4/nmm", "property": "point defect", "of": {"defect": "interstitial As"}, "method": {"name": "r²SCAN supercell at one k-point, searched from several starting structures in PBEsol, corrected for its size, and set against HSE06's band edges", "program": "VASP 6.6.1, with our DFT code for the band edges and the permittivity, and pydefect 0.10.1 for the correction"}, "notes": ["Charges from −1 to −3 were calculated, in a supercell of 48 atoms whose images lie 10.1 Å apart. There, at one mean-value k-point, away from Γ, VASP relaxed eight defect structures with PBEsol, and then, with r²SCAN, the best at each charge that the defect held. A relaxation stops, often at its first step in the second functional, once it is predicted to gain under 4 meV more in the first or 8 meV in the second, and that gain is counted. One that runs out of steps may have up to 50 meV left. The size correction (after Kumagai and Oba) uses a static permittivity of 22 to 26 by axis, from our DFT code's perturbation theory with r²SCAN. That functional gives this crystal a direct gap of only 0.12 eV, so the permittivity is a rough one, from a coarse k-mesh that avoids the points of high symmetry.", "Aligned by the mean electrostatic potential, HSE06's valence-band top lies 0.32 eV below r²SCAN's, and its conduction-band bottom 0.18 eV below r²SCAN's, whose gap is 0.10 eV with the supercell's settings. Unless it is said below, a deep level stays put while those edges move, so its depth changes by that edge's shift.", "Only its likeliest places were calculated, so a lower one may have been missed. Only the nearest neighbours are listed, so longer bonds may be left out.", "The remaining notes are on the crystal's structure and ground state.", "A real form can lie above another if it is made at high pressure or temperature. DFT can also misrank two forms, as r²SCAN puts rutile above anatase, and hcp Co above bcc."], "caution": "Some of these results are doubtful; see the notes after them.", "values": {"host_band_gap_eV": 0.23, "stable_charges": [0, -1], "further_charges_may_be_stable": true, "transition_levels": [{"charges": "0/-1", "above_valence_band_eV": 0.01, "below_conduction_band_eV": 0.22, "kind": "shallow acceptor"}], "formation_energy_with_fermi_level_at_valence_band_top_eV": {"0": 3.23, "-1": 3.23}, "formation_energy_with_fermi_level_in_mid_gap_eV": 3.12, "growth_for_these_energies": {"favours_the_defect": "most", "chemical_potentials_from_elements_at_0_K_eV": {"As": -0.06}, "in_equilibrium_with": ["the phases into which the crystal would decompose, in its place", "solid Mg₃As₂ from the Materials Project", "solid MgAs₄ from the Materials Project"]}}, "structure": {"origin_choice": 2, "cell": {"a": 3.961, "c": 6.266}, "sites": [["Mg", "2c", 0.25, 0.25, 0.3209], ["Cu", "2a", 0.75, 0.25, 0], ["As", "2c", 0.25, 0.25, 0.7466]], "relaxed_in": "r²SCAN", "starting_structure": "a calculated one from the Materials Project"}, "ground_state": {"method": "r²SCAN", "program": "our DFT code", "energy_above_hull_meV_per_atom": 22, "magnetic_order": "none"}, "notes_on_the_results": {"notes": ["The level (0/−1) is shallow: no supercell had that charge, and a hydrogen-like model with a calculated band mass of 0.26 free-electron masses binds it by under 0.01 eV.", "At a charge of −1, it has 1 As at 2.32 Å and 4 Mg at 2.37 to 2.77 Å, and one As atom has moved 1.0 Å away from it.", "These energies put the crystal 22 meV per atom above its competing phases of other formulas, which is within the functional's error, so it is taken as level with them, which narrows the chemical potentials' range or fixes them. From its element at 0 K, whatever else that would form, it costs 0.06 eV less.", "No run was made at a charge of 0, so a deeper state there isn't ruled out. No run was made at a positive charge, since the search stops where PBEsol shows no level of the defect's own for more holes, so such a state isn't ruled out.", "The remaining notes are on the crystal's structure and ground state.", "Another structure of this formula, in space group Pnma, lies 7 meV per atom below the crystal.", "In r²SCAN, a gap as narrow as this crystal's is often half the real one, or less."], "on_the_method": {"known_error": "This sort of defect wasn't checked systematically, but donors' levels deeper than 0.1 eV were 0.4 eV from measured ones on average, and anion vacancies' 0.6 eV; formation energies were 0.5 eV off for Schottky and Frenkel pairs, nearly all in halides, and a like calculation of neutral oxygen vacancies was 0.8 eV off."}}, "run_times": {"this_property": ["Our DFT code, r²SCAN single point (6 atoms, 96 k-points): 6 s on 4 vCPUs (AMD EPYC).", "Our DFT code, HSE06 single point with band energies, 2 runs (6 atoms, 245 k-points, bands at 5 k-points): 74 s to 1.7 min each on 16 vCPUs (AMD EPYC).", "Our DFT code, r²SCAN single point with band energies (6 atoms, 216 k-points, bands at 4 k-points): 7 s on 4 vCPUs (AMD EPYC).", "Our DFT code, r²SCAN DFPT permittivity and Born charges with their ground state (6 atoms, 108 k-points): 3.4 min on 4 vCPUs (AMD EPYC).", "Our DFT code, r²SCAN DFPT Γ-point phonons with their ground state (6 atoms, 108 k-points): 4.2 min on 4 vCPUs (AMD EPYC).", "pydefect, finite-size charge corrections, 9 runs: 2 s each on 4 vCPUs (AMD EPYC), summing to 18 s.", "Its runs, timed or not, include those on the perfect crystal, and any on an element, but not those behind its hull of competing phases."]}}